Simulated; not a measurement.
{"material": "amorphous Hf₅₉Nb₂₃Al₁₈ oxide", "nominal_atomic_percent": {"Al": 5.95, "Hf": 19.5, "Nb": 7.6, "O": 66.94}, "how_its_cells_were_made": "The learned potential PET-MAD-S 1.6 cooled 6 melts of about 103 atoms (starting temperature 4100 to 4500 K) at 91 to 98 K/ps, with its pressure corrected to DFT's, to 45% of their starting temperature, and then to 300 K in a few ps. VASP, in r²SCAN+rVV10 without spin, then relaxed each glass's atoms and volume at 0 K. Springs kept the hot anions from pairing. So fast a quench leaves more disorder than a real glass has, and the composition may really crystallise or unmix.", "cell": "Number 6 of 6. One cell's values scatter about the glass's.", "atoms_in_the_cell": {"Al": 6, "Hf": 20, "Nb": 8, "O": 69}, "structure": {"method": "A learned potential's quench, last relaxed in r²SCAN+rVV10 by our DFT code.", "cubic_cell_side_angstrom": 10.777, "positions_angstrom": {"Al": [[10.57, 2.92, 4.7], [2.11, 6.44, 9.05], [10.69, 7.56, 4.98], [8.63, 9.28, 6.05], [0.88, 4.93, 6.59], [3.0, 0.65, 10.42]], "Hf": [[3.31, 7.39, 3.61], [8.41, 8.06, 2.8], [7.66, 1.98, 6.78], [4.46, 8.31, 0.32], [7.79, 3.79, 3.98], [9.87, 0.93, 1.99], [6.45, 5.7, 1.23], [8.17, 5.5, 7.13], [1.08, 10.27, 4.48], [0.41, 5.4, 3.13], [1.06, 3.16, 10.59], [2.08, 2.15, 2.79], [9.45, 10.65, 9.37], [10.26, 7.66, 8.12], [5.12, 2.54, 1.34], [4.62, 2.55, 5.18], [4.44, 10.46, 2.77], [3.16, 9.24, 8.24], [7.36, 0.37, 3.85], [8.19, 2.84, 9.89]], "Nb": [[4.12, 2.52, 8.32], [5.53, 8.87, 5.5], [3.16, 5.36, 0.92], [1.37, 1.6, 7.36], [6.77, 8.17, 8.93], [9.63, 5.76, 10.71], [1.24, 8.9, 0.93], [4.42, 5.79, 7.12]], "O": [[2.62, 7.14, 0.03], [5.93, 1.07, 2.54], [7.44, 8.95, 4.53], [10.73, 9.28, 10.29], [7.79, 3.75, 8.01], [8.5, 1.87, 3.1], [4.89, 8.61, 3.69], [0.1, 5.03, 1.14], [6.92, 8.79, 6.98], [8.52, 10.11, 2.44], [6.47, 4.03, 2.45], [5.45, 10.71, 4.73], [8.47, 6.88, 8.86], [4.59, 4.28, 8.43], [5.6, 1.99, 7.22], [4.83, 4.54, 0.53], [0.64, 7.5, 1.79], [10.1, 9.3, 4.85], [2.78, 0.44, 3.85], [1.67, 8.26, 4.46], [6.68, 2.43, 0.2], [7.82, 9.37, 9.74], [4.19, 9.51, 6.59], [4.01, 2.8, 3.33], [10.04, 3.8, 9.89], [2.92, 0.48, 8.5], [6.97, 6.79, 2.78], [6.2, 6.34, 7.58], [9.81, 6.92, 3.59], [4.37, 7.11, 5.51], [1.42, 10.75, 6.36], [4.56, 4.43, 5.76], [0.22, 1.31, 3.99], [8.85, 7.1, 0.96], [6.1, 7.13, 10.45], [8.05, 1.2, 8.59], [9.54, 9.51, 7.67], [10.67, 1.18, 8.33], [2.32, 5.48, 7.42], [0.34, 2.46, 1.68], [5.47, 9.57, 1.29], [0.7, 3.15, 6.31], [9.02, 2.89, 5.63], [9.34, 7.48, 6.26], [1.49, 8.07, 8.06], [7.9, 4.81, 0.02], [2.88, 9.61, 10.4], [9.71, 4.15, 3.59], [0.63, 10.25, 2.19], [3.21, 2.12, 6.5], [10.22, 5.5, 7.43], [2.24, 4.91, 10.07], [4.31, 1.9, 10.09], [7.53, 5.19, 5.33], [9.22, 1.24, 0.12], [6.63, 2.33, 4.89], [3.77, 7.1, 8.48], [8.13, 0.26, 5.81], [3.52, 0.97, 1.41], [0.27, 6.53, 9.66], [0.76, 5.96, 5.15], [4.52, 6.69, 1.73], [1.39, 1.23, 10.59], [2.45, 5.75, 2.73], [2.61, 3.49, 1.26], [5.09, 9.13, 9.16], [2.11, 2.86, 8.66], [3.0, 8.85, 2.1], [1.33, 3.65, 3.89]]}}, "density": {"method": "The volume that VASP's r²SCAN+rVV10 gave after the learned potential's quench.", "known_error": "It was 4% from the measured density (root mean square) in 45 oxide glasses and dense films.", "g_per_cm3": 7.4}, "thermal_conductivity": {"method": "Calculated by the harmonic theory of Allen and Feldman, in r²SCAN+rVV10 without spin, by our plane-wave PAW DFT code. That relaxed the cell's atoms again at its volume, to 0.003 eV/Å, and found its force constants by perturbation theory, at 500 eV and Γ. They were interpolated to 4×4×4 wavevectors, with the long-ranged forces of the Born charges. A mode's diffusivity sums its couplings to the others by the heat flux, and we gave that sum's delta function a Gaussian's standard deviation of 1.2 meV, which is four spacings of the lower half of the modes. The modes have Bose–Einstein statistics, and the structure is frozen at every temperature. Anharmonicity, the long free paths of sound waves, any electrons' heat and a film's interfaces are left out.", "known_error": "It usually reads low, and it failed its check on films. For about 55 bulk oxide glasses at room temperature, it gave a median 0.8 of the measured value, and 0.65 to 1.1 for eight in ten. About a quarter of those were measured as diffusivities, which we multiplied by our own heat capacities. For 19 oxide and nitride films the median was 0.8 too, but that range was 0.5 to 1.6, and it predicted the changes between one laboratory's films no better than assuming none. In–Zn and In–Ga–Zn oxides read 0.45 to 0.75, and no oxide of Hf or Zr could be checked. Other temperatures are nearly unchecked, and the cold values can be much lower still, as Si₃N₄'s was at 100 K.", "at_300_k_w_per_m_k": 0.827, "along_x_y_and_z_at_300_k_w_per_m_k": [0.851, 0.792, 0.836], "by_temperature_w_per_m_k": {"100 K": 0.374, "150 K": 0.536, "200 K": 0.662, "250 K": 0.757, "300 K": 0.827, "400 K": 0.916, "500 K": 0.968, "600 K": 0.999}}, "dielectric_response": {"method": "Perturbation theory in r²SCAN+rVV10 by our DFT code, on a shifted 2×2×2 mesh, with the ions' part from the harmonic modes at Γ. One soft mode can dominate that part in a cell.", "known_error": "These weren't themselves checked against measurements. In 356 oxide cells both constants were a median 2% above those of a method in VASP, whose static constant erred by about 25% against measured oxides. That one was 1.6 to 1.8 times too high for five of nine films with much La or Zr, and only 0.4 to 0.6 of the four highest measured constants, those of Nb₂O₅, SrTa₂O₆, LaLuO₃ and a bismuth borate.", "electronic_dielectric_constant": 4.38, "static_dielectric_constant": 21.6, "mean_born_charges_e": {"Al": 3.14, "Hf": 5.17, "Nb": 5.9, "O": -2.46}}, "run_times": ["r²SCAN+rVV10 relaxation, perturbation theory with a field and Allen–Feldman sums in our DFT code (103 atoms): 651 s on 16 vCPUs (AMD EPYC)."]}